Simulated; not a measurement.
{"formula": "Au3Zn2Al", "space_group": "Cmmm", "property": "Mössbauer parameters", "of": {"nucleus": "197Au"}, "method": {"name": "r²SCAN", "program": "dft", "known_error": "Those of linear gold(I) were 11 to 38% too small, and those of square-planar gold(III) up to 1.9 mm/s off, most of all where the measured one is near zero."}, "notes": ["Spin–orbit coupling is left out, which can move the gradients at and beside Au. In our tests it moved some heavy elements' by next to nothing, and Bi's in Bi₂Se₃ by over half."], "caution": "Some of these results are doubtful; see the notes after them.", "structure": {"cell": {"a": 4.467, "b": 13.419, "c": 3.15}, "sites": [["Au", "2a", 0, 0, 0], ["Au", "4i", 0, 0.3378, 0], ["Zn", "4j", 0, 0.1707, 0.5], ["Al", "2c", 0.5, 0, 0.5]], "relaxed_in": "r²SCAN", "starting_structure": "a calculated one from the Alexandria database"}, "values": {"sites": {"Au1": {"isomer_shift_mm_per_s": null, "quadrupole_splitting_mm_per_s": -0.15}, "Au2": {"isomer_shift_mm_per_s": null, "quadrupole_splitting_mm_per_s": null}}}, "ground_state": {"method": "r²SCAN", "program": "dft", "energy_above_hull_meV_per_atom": 39, "magnetic_order": "none"}, "notes_on_the_results": {"notes": ["The parameters are for atoms at rest. Velocities are for the γ ray of 77.3 keV. The splitting has the sign of eQVzz, for the ground level's tabulated quadrupole moment Q of +547 mb (Stone, IAEA, INDC(NDS)-0833, 2021). A site's number counts its element's sites in the structure's order.", "At Au1 the isomer shift comes out as +2.39 mm/s.", "At Au1, a coarser mesh of k-points changes the quadrupole splitting by 0.04 mm/s.", "So its gradient, in 10²¹ V/m², isn't given as a value: Vzz = −1.33 along a and η = 0.58.", "At Au2 the isomer shift comes out as +2.26 mm/s.", "At Au2 the calculation gives a quadrupole splitting of +0.04 mm/s, from Vzz = +0.35 along b and η = 0.35 (a coarser mesh of k-points changes it by 0.07 mm/s), with Vzz in 10²¹ V/m². The mesh changes the quadrupole splitting by more than its size, so it isn't given as a value.", "By Löwdin's projections in the DFT code, Au1's d orbitals hold 9.69 electrons, and dxy + dx²−y² − (dxz + dyz)/2 − dz² is +0.05, with z along the axis of Vzz; Au2's d orbitals hold 9.73 electrons, and dxy + dx²−y² − (dxz + dyz)/2 − dz² is +0.03, with z along the axis of Vzz. These counts move charge from anions to cations, so they compare only between sites with like neighbours, and to about 0.03 electron. A positive imbalance makes Vzz more positive, but uneven p orbitals, which aren't counted, often outweigh it.", "The isomer shift is against a source in Pt, from the density at the nucleus by a straight line that is fitted to the measured shifts of 12 sites. It misses those by nearly a fifth of their range, so the shift isn't given as a value."]}, "run_times": {"this_property": ["r²SCAN single point with electric field gradients (6 atoms, 3,888 k-points): 1.8 min on 4 vCPUs (Intel Xeon).", "r²SCAN single point with electric field gradients on a coarser k-mesh as a check (6 atoms, 1,920 k-points): 54 s on 4 vCPUs (Intel Xeon).", "r²SCAN single point (6 atoms, 972 k-points): 23 s on 4 vCPUs (AMD EPYC).", "Together these used 12 vCPU-minutes."]}}